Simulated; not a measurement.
{"formula": "Cs2KMn3F12", "space_group": "C2/c", "property": "relaxed structure and formation energy", "method": {"name": "r²SCAN+U (U = 1.7 eV on Mn)", "program": "dft", "known_error": "On oxides and halides with a U in our tests, it missed measured formation enthalpies by 0.03 eV per atom and volumes by 1% on average. Its competing phases and elements may have used any of our builds. Put on one zero, their energies agreed within 0.13 meV per atom in nine of ten, but about one magnetic run in fifty ended in another state."}, "notes": ["A learned potential took the relaxation's first steps, and DFT finished it. No distortion of lower symmetry was looked for, except any that an order of spins or orbitals brings, so the crystal may be unstable against one.", "The hull is built from a list of measured and predicted phases of these elements, in the same method. Most of those were relaxed by a learned potential and then loosely by DFT, which in a few left the potential's cell as it was.", "The energies of the metals with a U, and of O₂, F₂ and Cl₂, each have a shift that is fitted to measured formation enthalpies.", "In our tests on fluorides of Cr and Co, the method favoured the metal's higher valence by about 0.2 eV per metal atom, which bears on the energy above the hull.", "A label such as Mn1 counts that element's sites, in the structure's order.", "The formation energy is relative to bcc Cs, bcc K, Mn's fitted energy and F₂'s fitted energy.", "Our list of phases has no other structure of this formula, so none was compared.", "In our tests on five chlorides and bromides, the gap in r²SCAN with a U was up to 1.5 eV too narrow. We have tested no fluoride, whose gap may be several eV too narrow.", "r²SCAN+U can choose the wrong magnetic order, or give one to a crystal that really has none."], "caution": "Some of these results are doubtful; see the notes after them.", "structure": {"cell": {"a": 13.145, "b": 7.61, "c": 12.611, "beta": 108.52}, "sites": [["Cs", "8f", 0.1912, 0.2135, 0.3244], ["K", "4e", 0, 0.7266, 0.25], ["Mn", "4a", 0, 0, 0], ["Mn", "4b", 0, 0.5, 0], ["Mn", "4c", 0.25, 0.25, 0], ["F", "8f", 0.0116, 0.0318, 0.146], ["F", "8f", 0.0519, 0.2327, 0.533], ["F", "8f", 0.0718, 0.4621, 0.1479], ["F", "8f", 0.1246, 0.4474, 0.9616], ["F", "8f", 0.164, 0.0773, 0.0354], ["F", "8f", 0.2015, 0.1842, 0.8526]], "relaxed_in": "r²SCAN+U (U = 1.7 eV on Mn)", "before_relaxation": {"source": "a calculated one from the Materials Project", "space_group": "C2/c", "cell": {"a": 13.428, "b": 7.748, "c": 12.964, "beta": 108.86}, "sites": [["Cs", "8f", 0.1897, 0.2148, 0.3225], ["K", "4e", 0, 0.7279, 0.25], ["Mn", "4a", 0, 0, 0], ["Mn", "4b", 0, 0.5, 0], ["Mn", "4c", 0.25, 0.25, 0], ["F", "8f", 0.0173, 0.0288, 0.1468], ["F", "8f", 0.0511, 0.233, 0.5287], ["F", "8f", 0.0714, 0.4666, 0.148], ["F", "8f", 0.1247, 0.4462, 0.9638], ["F", "8f", 0.1629, 0.0751, 0.0298], ["F", "8f", 0.203, 0.1896, 0.8524]]}}, "values": {"formation_energy_eV_per_atom": -2.982, "energy_above_hull_meV_per_atom": 0, "band_gap_eV": 2.0, "gap_is_direct": false, "least_direct_gap_eV": 2.03, "density_g_per_cm3": 3.87, "volume_Å3_per_atom": 16.61, "magnetic_order": "ferromagnetic", "kind_of_order_is_decided_in_this_method": false, "net_moment_μB_per_formula_unit": 12.0, "dimensions_of_bonding": 3, "is_polar": false, "nearest_neighbours_Å": {"Mn–F": 1.82, "K–F": 2.64, "Cs–F": 2.96}, "neighbours": {"Cs": "13 F at 2.96 to 3.70 Å [1 more F at 4.05 Å]", "K": "10 F at 2.64 to 3.04 Å", "Mn1, Mn2 and Mn3": "6 F (4 at 1.82 to 1.90 and 2 at 2.14 to 2.17 Å) [MnF₆ octahedron, uneven bonds, angles 86 to 94°]", "F1 and F6": "1 Mn at 1.82 to 1.83 Å, 1 K at 2.64 to 2.70 Å and 2 Cs at 3.03 to 3.13 Å", "F2 and F4": "2 Mn (1 at 1.89 to 1.90 and 1 at 2.14 to 2.17 Å) (138 to 141° apart), 1 K at 2.96 to 3.04 Å and 2 Cs at 3.31 to 3.65 Å", "F3": "1 Mn at 1.83 Å, 1 K at 2.71 Å and 2 Cs at 2.96 and 3.58 Å", "F5": "2 Mn at 1.88 and 2.14 Å (142° apart) and 2 Cs at 3.50 and 3.56 Å"}, "shortest_distances_of_other_pairs_Å": {"K–Mn": 3.59, "Mn–Mn": 3.8}, "lowest_mixture_of_other_formulas": [{"formula": "CsMnF4", "space_group": "P4/n", "share_of_atoms": 0.667, "formation_energy_eV_per_atom": -2.977, "structure_is_from": "the Materials Project"}, {"formula": "KMnF4", "space_group": "P2_1/c", "share_of_atoms": 0.333, "formation_energy_eV_per_atom": -2.971, "structure_is_from": "the Materials Project"}], "energy_above_that_mixture_meV_per_atom": -7}, "notes_on_the_results": {"notes": ["Through its 6 F, each Mn shares corners with 4 Mn (Mn–F–Mn 138 to 142°). That count leaves out Cs and K.", "The relaxed crystal is itself among the listed phases, one from the Materials Project, and the Materials Project or the COD lists a sample in its space group.", "The magnetic order is undecided, since the lowest states are too close to rank with confidence.", "Occupations of the d shells' natural orbitals, out of 1 for each spin, with U = 1.7 eV on Mn: Mn1, majority 1.00, 0.99 × 2, 0.97, 0.38 and minority 0.22, 0.11, 0.09, 0.08, 0.05; Mn2, majority 1.00, 0.99 × 2, 0.98, 0.38 and minority 0.22, 0.11, 0.09, 0.07, 0.05; Mn3, majority 1.00, 0.99 × 2, 0.98, 0.38 and minority 0.22, 0.11, 0.09, 0.07, 0.05.", "The electrons with a U may settle in several states, and this is the lowest that a search found in this cell.", "The band gap is indirect, from Γ to a point near k = (0, 0.33, 0). At their nearest, the two edges' k-points lie 0.28 Å⁻¹ apart. Both edges of the gap belong to the majority spin. The least direct gap within one spin lies at Γ. Here k is in the reciprocal axes of the conventional cell."]}, "run_times": {"relaxation_and_ground_state": ["The learned potential PET-OMat, first guess at the structure, which DFT may not use (36 atoms): 11 s on 4 vCPUs (AMD EPYC).", "r²SCAN+U single point (36 atoms, 18 k-points, spin-polarised): 14 s on 16 vCPUs (AMD EPYC).", "r²SCAN+U search for the lowest filling of the orbitals, 2 runs (36 atoms, 4 k-points, spin-polarised, light settings): 33 to 62 s each on 4 vCPUs (AMD EPYC).", "r²SCAN+U single point, 49 runs (spin-polarised): from 10 s (36 atoms, 15 k-points, light settings) to 2.2 min (72 atoms, 36 k-points) on 16 vCPUs (AMD EPYC), summing to 20 min.", "r²SCAN+U relaxation (36 atoms, 18 k-points, spin-polarised, 8 steps): 43 s on 16 vCPUs (AMD EPYC).", "r²SCAN+U single point with band energies, 2 runs (36 atoms, 72 k-points, spin-polarised): 63 s (bands at 30 k-points) and 75 s (bands at 51 k-points) on 16 vCPUs (AMD EPYC).", "Together these used 6.4 vCPU-hours."]}}